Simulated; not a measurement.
{"material": "amorphous Si₀.₉Ho₀.₁O₁.₉₅ on Si", "family": "amorphous insulators on silicon, germanium and other cubic channels", "design": {"channel": "Si", "host": "Si", "guest": "Ho", "share": 0.1, "nitrogen": 0}, "what": "one cell of amorphous Si₀.₉Ho₀.₁O₁.₉₅", "formula": "Ho4O76Si35", "method": "Quenched from the melt with the learned potential PET-MAD, which also gave the vibrations, and relaxed with its cell in r²SCAN (our DFT code). The gap with vibrations is from one snapshot, so its difference from the gap at rest is noisy. A gap is at Γ. It passes over one filled level for every 20 anions, and up to as many empty ones that are spread over fewer than ten atoms. The optical permittivity is from r²SCAN in VASP.", "check_against_measurements": {"summary": "This method failed its check, against internal photoemission from one group on 12 channels and photoemission from seven groups on silicon. Between channels, a change in the insulator's conduction edge over the channel's valence edge was 0.68 eV off (root mean square), where 0.5 was allowed and predicting no change gives 0.70. A change of insulator was 0.69 eV off for electrons, against 0.64, and 0.87 for holes, against 0.92. Without silica, both were about twice as far off as predicting no change. Against internal photoemission, the conduction edges of insulators other than silica lay 0.5 eV too low on silicon, on average, and 0.5 eV too high on germanium. Barriers for holes were 0.7 eV too high on average, and Al₂O₃'s and HfO₂'s on silicon 0.9 to 2.3 eV too high. Nine of the alloy channels weren't compared, SiGe among them. The channel's gap, which the barrier for electrons subtracts, is unchecked, as are the density, the permittivity and the bonds.", "properties": {}}, "known_limit": "Where our DFT code holds a lanthanide's 4f shell in the core, it uses pslibrary's PAW files with an added f projector. That projector was set by agreement with VASP, so a repeat in VASP isn't wholly independent.", "caveats": ["The learned potential treated Ho as Y. DFT has Ho with its 4f shell in the core, so the edges leave out any 4f levels.", "By our own rule, a cell is partly crystallised if its cations' strongest Bragg peak is over half a perfect crystal's. Glassy ones have 0.15 to 0.4 of it, and some lie between.", "The hybrid's gaps of these glasses can miss those of real films by about 2 eV either way. Silica's is 9.9 eV against a measured 8.9 (Afanas'ev and Stesmans, 2000)."], "quench_ps": 13.8, "partly_crystallised": false, "density_g_cm3": 2.902, "optical_permittivity_zz": 2.337, "gap_ev": {"r2scan": 5.353, "hse06": 6.458, "dielectric_dependent_pbe0": 9.023, "dielectric_dependent_pbe0_with_vibrations": 8.722}, "cations": {"Ho": {"anions_around": 6.0, "median_bond_angstrom": 2.245}, "Si": {"anions_around": 4.0, "median_bond_angstrom": 1.621}}, "largest_force_left_ev_angstrom": 0.029, "structure_from_learned_potential": {"lattice_angstrom": [[11.794, 0.0, 0.0], [0.0, 11.794, 0.0], [0.0, 0.0, 11.794]], "sites_fractional": [["Si", 0.6474, 0.4549, 0.9659], ["O", 0.2815, 0.074, 0.0336], ["O", 0.809, 0.6721, 0.1961], ["O", 0.264, 0.7835, 0.5787], ["O", 0.4902, 0.48, 0.6426], ["O", 0.0907, 0.8282, 0.9808], ["Si", 0.6833, 0.8936, 0.3602], ["Ho", 0.4596, 0.2895, 0.0975], ["O", 0.0749, 0.3705, 0.7617], ["Si", 0.565, 0.2023, 0.4292], ["O", 0.119, 0.5517, 0.8832], ["O", 0.9238, 0.2682, 0.4105], ["Si", 0.1717, 0.4696, 0.7847], ["Si", 0.3122, 0.9776, 0.1247], ["O", 0.9091, 0.9927, 0.5194], ["O", 0.9119, 0.4741, 0.8723], ["O", 0.5838, 0.4763, 0.8471], ["Si", 0.4305, 0.7488, 0.0644], ["O", 0.9435, 0.8945, 0.8187], ["O", 0.5354, 0.7335, 0.1547], ["Si", 0.5848, 0.536, 0.7235], ["Si", 0.8296, 0.2555, 0.9751], ["O", 0.5753, 0.124, 0.0996], ["O", 0.4013, 0.6704, 0.3255], ["Si", 0.0404, 0.273, 0.111], ["Si", 0.9876, 0.5873, 0.8913], ["O", 0.1092, 0.3869, 0.1473], ["O", 0.7061, 0.9241, 0.4911], ["O", 0.8727, 0.848, 0.0459], ["O", 0.5217, 0.3049, 0.505], ["O", 0.3285, 0.4086, 0.5113], ["O", 0.0085, 0.7893, 0.1972], ["O", 0.2829, 0.4088, 0.8358], ["O", 0.3167, 0.3219, 0.1998], ["Si", 0.43, 0.3668, 0.5886], ["Si", 0.3638, 0.8605, 0.6377], ["O", 0.5696, 0.4317, 0.0793], ["O", 0.1437, 0.3248, 0.3549], ["O", 0.0488, 0.7357, 0.5724], ["Si", 0.0433, 0.229, 0.3559], ["Si", 0.2076, 0.3853, 0.2457], ["O", 0.7684, 0.4113, 0.4812], ["Si", 0.0386, 0.9953, 0.4737], ["O", 0.1181, 0.0226, 0.8839], ["O", 0.3844, 0.8076, 0.762], ["O", 0.5457, 0.0725, 0.6821], ["Si", 0.1894, 0.124, 0.9405], ["Ho", 0.7222, 0.5003, 0.1941], ["O", 0.6242, 0.9948, 0.2885], ["O", 0.1474, 0.8348, 0.7605], ["Ho", 0.7172, 0.7587, 0.0264], ["Si", 0.6709, 0.06, 0.0111], ["Si", 0.348, 0.288, 0.8227], ["Si", 0.5089, 0.774, 0.81], ["O", 0.0871, 0.56, 0.4447], ["Si", 0.8105, 0.4708, 0.5964], ["O", 0.8383, 0.8125, 0.6434], ["O", 0.2012, 0.7363, 0.2835], ["Si", 0.0739, 0.897, 0.8597], ["Si", 0.804, 0.9338, 0.5879], ["Si", 0.9838, 0.7771, 0.0499], ["O", 0.3342, 0.6589, 0.1104], ["Si", 0.6342, 0.0101, 0.7654], ["O", 0.9705, 0.6443, 0.017], ["O", 0.2447, 0.5191, 0.2736], ["O", 0.7879, 0.1335, 0.0242], ["O", 0.9552, 0.6779, 0.7929], ["O", 0.3393, 0.9987, 0.6318], ["O", 0.6574, 0.9322, 0.0461], ["O", 0.0643, 0.9052, 0.3697], ["O", 0.3979, 0.2818, 0.6932], ["O", 0.5985, 0.5694, 0.3011], ["O", 0.1142, 0.9503, 0.5776], ["O", 0.8054, 0.8685, 0.2997], ["O", 0.0285, 0.1923, 0.223], ["O", 0.5842, 0.8864, 0.7987], ["Si", 0.8787, 0.7556, 0.2748], ["O", 0.5276, 0.198, 0.2927], ["O", 0.5984, 0.7865, 0.358], ["Si", 0.9409, 0.3656, 0.7897], ["O", 0.8994, 0.2516, 0.8558], ["O", 0.1059, 0.2056, 0.0115], ["O", 0.0789, 0.1177, 0.4298], ["O", 0.9236, 0.7028, 0.3901], ["O", 0.4368, 0.2761, 0.9238], ["O", 0.1969, 0.9377, 0.1911], ["O", 0.553, 0.6685, 0.738], ["O", 0.4824, 0.8776, 0.5661], ["O", 0.9161, 0.3099, 0.0677], ["O", 0.869, 0.3745, 0.6741], ["O", 0.7027, 0.2024, 0.4323], ["O", 0.2542, 0.1867, 0.8396], ["O", 0.4981, 0.0874, 0.4701], ["Si", 0.7915, 0.3054, 0.3957], ["Si", 0.1248, 0.8474, 0.2635], ["O", 0.7663, 0.3452, 0.2697], ["O", 0.7069, 0.5273, 0.6648], ["O", 0.4082, 0.0254, 0.2119], ["O", 0.4953, 0.7326, 0.9436], ["Si", 0.1356, 0.8237, 0.6249], ["O", 0.7226, 0.339, 0.9591], ["Si", 0.8666, 0.7841, 0.7774], ["Si", 0.9897, 0.6375, 0.4935], ["Si", 0.5361, 0.0757, 0.2254], ["Ho", 0.2513, 0.5671, 0.5126], ["O", 0.7187, 0.5625, 0.0114], ["O", 0.8969, 0.5722, 0.5678], ["O", 0.7522, 0.0055, 0.6939], ["O", 0.369, 0.87, 0.0623], ["Si", 0.4698, 0.0187, 0.5833], ["O", 0.6399, 0.0842, 0.879], ["O", 0.1993, 0.5449, 0.677], ["Si", 0.5364, 0.686, 0.2896], ["Si", 0.2937, 0.6422, 0.2416], ["O", 0.7585, 0.7587, 0.8517]]}, "structure_after_r2scan": {"lattice_angstrom": [[11.908, -0.27, 0.238], [-0.27, 11.758, 0.097], [0.238, 0.097, 11.696]], "sites_fractional": [["Si", 0.6491, 0.4464, 0.9721], ["O", 0.2916, 0.0832, 0.0314], ["O", 0.8012, 0.6647, 0.2071], ["O", 0.2669, 0.7871, 0.576], ["O", 0.5039, 0.481, 0.6443], ["O", 0.0877, 0.8196, 0.9764], ["Si", 0.6796, 0.8906, 0.3634], ["Ho", 0.4481, 0.2732, 0.0937], ["O", 0.0784, 0.3744, 0.7577], ["Si", 0.5579, 0.2071, 0.4287], ["O", 0.1159, 0.5562, 0.8806], ["O", 0.916, 0.2614, 0.4139], ["Si", 0.1724, 0.4779, 0.781], ["Si", 0.3166, 0.9803, 0.1192], ["O", 0.9146, 0.9858, 0.5167], ["O", 0.9116, 0.4706, 0.8654], ["O", 0.586, 0.4711, 0.8556], ["Si", 0.4343, 0.7565, 0.0636], ["O", 0.9496, 0.8964, 0.8152], ["O", 0.5313, 0.7418, 0.1582], ["Si", 0.5949, 0.5308, 0.7298], ["Si", 0.8319, 0.255, 0.9761], ["O", 0.5735, 0.1163, 0.0978], ["O", 0.3887, 0.6779, 0.3283], ["Si", 0.0401, 0.2721, 0.1095], ["Si", 0.9851, 0.5859, 0.8904], ["O", 0.1124, 0.3868, 0.1413], ["O", 0.7077, 0.9208, 0.4933], ["O", 0.8728, 0.8398, 0.0483], ["O", 0.5169, 0.3177, 0.4907], ["O", 0.3359, 0.4293, 0.5126], ["O", 0.0037, 0.7855, 0.197], ["O", 0.2822, 0.4195, 0.8277], ["O", 0.3124, 0.3218, 0.1986], ["Si", 0.4333, 0.3785, 0.5831], ["Si", 0.3679, 0.8526, 0.6448], ["O", 0.57, 0.4102, 0.0865], ["O", 0.1351, 0.3303, 0.3541], ["O", 0.0488, 0.7446, 0.5707], ["Si", 0.0361, 0.23, 0.3569], ["Si", 0.205, 0.3864, 0.2415], ["O", 0.7715, 0.411, 0.4834], ["Si", 0.0435, 0.9949, 0.4699], ["O", 0.126, 0.0184, 0.8908], ["O", 0.392, 0.7799, 0.758], ["O", 0.5573, 0.0768, 0.6789], ["Si", 0.1933, 0.125, 0.9427], ["Ho", 0.7059, 0.4963, 0.2034], ["O", 0.6176, 0.9908, 0.2942], ["O", 0.1518, 0.8392, 0.7566], ["Ho", 0.7153, 0.7547, 0.0329], ["Si", 0.671, 0.0555, 0.0108], ["Si", 0.3446, 0.2992, 0.818], ["Si", 0.5169, 0.7657, 0.8075], ["O", 0.0906, 0.5739, 0.4396], ["Si", 0.8174, 0.4651, 0.5989], ["O", 0.8361, 0.8101, 0.6463], ["O", 0.1949, 0.7372, 0.2779], ["Si", 0.0766, 0.8955, 0.8585], ["Si", 0.8053, 0.9299, 0.5872], ["Si", 0.9795, 0.7687, 0.0508], ["O", 0.3335, 0.6659, 0.1082], ["Si", 0.6391, 0.0119, 0.7624], ["O", 0.9634, 0.6353, 0.0197], ["O", 0.2421, 0.5199, 0.2701], ["O", 0.7867, 0.1314, 0.027], ["O", 0.9516, 0.6805, 0.7967], ["O", 0.3469, 0.9898, 0.6609], ["O", 0.6586, 0.9262, 0.046], ["O", 0.067, 0.907, 0.3643], ["O", 0.3959, 0.2885, 0.687], ["O", 0.5748, 0.5663, 0.2988], ["O", 0.124, 0.9559, 0.5693], ["O", 0.8001, 0.8656, 0.2983], ["O", 0.0204, 0.1932, 0.2247], ["O", 0.5824, 0.8867, 0.7911], ["Si", 0.8719, 0.753, 0.2793], ["O", 0.5285, 0.195, 0.2913], ["O", 0.5934, 0.7805, 0.3651], ["Si", 0.9445, 0.363, 0.7848], ["O", 0.9013, 0.2474, 0.8539], ["O", 0.1081, 0.1997, 0.0159], ["O", 0.0789, 0.1214, 0.4271], ["O", 0.9203, 0.7079, 0.3955], ["O", 0.4284, 0.2882, 0.92], ["O", 0.1959, 0.9347, 0.177], ["O", 0.5729, 0.6647, 0.7412], ["O", 0.482, 0.8832, 0.5644], ["O", 0.9212, 0.3083, 0.0639], ["O", 0.877, 0.3666, 0.6685], ["O", 0.6935, 0.203, 0.4367], ["O", 0.2509, 0.1943, 0.8366], ["O", 0.4824, 0.0965, 0.4785], ["Si", 0.7894, 0.3043, 0.3981], ["Si", 0.121, 0.8457, 0.2569], ["O", 0.7687, 0.3479, 0.272], ["O", 0.7183, 0.5163, 0.6757], ["O", 0.4042, 0.0248, 0.2149], ["O", 0.5016, 0.7313, 0.9447], ["Si", 0.1406, 0.8298, 0.6203], ["O", 0.7287, 0.3374, 0.9595], ["Si", 0.8672, 0.7855, 0.7801], ["Si", 0.9926, 0.6444, 0.4927], ["Si", 0.535, 0.0713, 0.2287], ["Ho", 0.2522, 0.5788, 0.5054], ["O", 0.7133, 0.5588, 0.0203], ["O", 0.9042, 0.5708, 0.5723], ["O", 0.7586, 0.0064, 0.6919], ["O", 0.3792, 0.8788, 0.0545], ["Si", 0.4698, 0.0213, 0.5934], ["O", 0.6433, 0.0821, 0.8784], ["O", 0.1998, 0.5585, 0.6727], ["Si", 0.5254, 0.6872, 0.2923], ["Si", 0.2875, 0.6466, 0.2396], ["O", 0.757, 0.7633, 0.8578]]}, "run_times": ["r²SCAN and HSE06 on the channel's crystal in our DFT code (8 atoms): 26 s on 16 vCPUs (Intel Xeon).", "melt, quench and vibrations of the glass with PET-MAD, 6 runs (115 atoms): 1,109 to 2,383 s each on 4 vCPUs (AMD EPYC, Intel Xeon).", "r²SCAN relaxation of the glass in our DFT code, 6 runs (115 atoms): 134 to 605 s each on 16 vCPUs (AMD EPYC, Intel Xeon).", "levels of the glass in our DFT code, once with HSE06 and twice with dielectric-dependent PBE0, 6 runs (115 atoms): 195 to 886 s each on 16 vCPUs (AMD EPYC, Intel Xeon).", "melt and quench of the insulator on the channel with PET-MAD, 10 runs (228 atoms): 553 to 1,497 s each on 16 vCPUs (AMD EPYC, Intel Xeon).", "r²SCAN relaxation of the stack in our DFT code, 10 runs (228 atoms): 93 to 312 s each on 16 vCPUs (AMD EPYC, Intel Xeon)."]}